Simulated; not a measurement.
{"formula": "PdCuAu2", "space_group": "P4/mmm", "property": "orbital make-up of the electronic states", "method": {"name": "r²SCAN, with Löwdin's projections of the states", "program": "our DFT code", "known_error": "In our tests on 61 crystals, our DFT code and VASP agreed within 0.05 eV on a centre and 1 point on a share nine times in ten, but another choice of orbitals often changes a share by 10 to 60% of itself, and typically moves a centre by 0.1 eV, or by 0.3 for an early metal's d and 0.7 for a metal's p."}, "notes": ["Our DFT code projects the states on free atoms' orbitals, made orthogonal by Löwdin's method, and our own script averages over energy, so counts and shares are approximate.", "A shell's centre is the mean energy of the middle 80% of its filled states, over all its element's atoms, and its marks are the means around their 10% and 90% points. Its count includes its share of the bonds, so a formally empty shell has one too.", "Energies are from the Fermi level, and states are counted down to −12 eV. A shell may have gaps between its marks, so its centre is a mean and needn't be a level. Weight in a distant band can pull a mark far out, and the centre too.", "Densities of states are of both spins, and are converged to about 5%, except beside narrow peaks and in dips. Those at the Fermi level are averaged over about 0.1 eV, so beside a steep edge they take in its tail.", "These states are calculated without spin–orbit coupling, which would split Au 5d."], "caution": "Some of these results are doubtful; see the notes after them.", "values": {"filled_shells": {"Pd 4d": {"electrons_per_atom": 9.5, "centre_eV": -2.3, "lower_mark_eV": -5.1, "upper_mark_eV": -0.9}, "Cu 3d": {"electrons_per_atom": 9.8, "centre_eV": -2.12, "lower_mark_eV": -3.7, "upper_mark_eV": -1.2}, "Au 5d": {"electrons_per_atom": 9.7, "centre_eV": -4.36, "lower_mark_eV": -6.1, "upper_mark_eV": -1.8}}, "states_at_the_fermi_level_per_eV_per_atom": 0.3, "mean_states_per_eV_per_atom_in_ranges_from_the_fermi_level": {"−1.5 to 0 eV": 1.27, "−0.3 to 0 eV": 0.29, "0 to 0.3 eV": 0.36, "0 to 1.5 eV": 0.24}, "shares_at_the_fermi_level_percent": {"Pd 4d": 17, "Au 5d": 16, "Cu 3d": 13, "the rest": 54}, "states_at_the_fermi_level_per_eV_per_atom_of_its_element": {"Pd 4d": 0.21, "Cu 3d": 0.15, "Au 5d": 0.098}}, "structure": {"cell": {"a": 3.959, "c": 3.941}, "sites": [["Pd", "1a", 0, 0, 0], ["Cu", "1c", 0.5, 0.5, 0], ["Au", "2e", 0, 0.5, 0.5]], "relaxed_in": "r²SCAN", "starting_structure": "a calculated one from the Alexandria database"}, "ground_state": {"method": "r²SCAN", "program": "our DFT code", "energy_above_hull_meV_per_atom": 14, "magnetic_order": "none"}, "notes_on_the_results": {"notes": ["Within 1.5 eV of the Fermi level the density of states, per eV and atom and averaged over about 0.1 eV, is highest (3.00) at the lower end of that range. Within 1.5 eV of the Fermi level it is lowest (0.18) at +0.75 eV.", "The rest of the states lies in shells that aren't named, such as most elements' outer s, or in no orbital, as between the atoms. At the Fermi level it is so large that the named shells are a poor description. Most metals' empty p shells aren't projected on, so their neighbours' counts and shares take in part of that weight.", "The remaining notes are on the crystal's structure and ground state.", "Learned potentials relaxed some other structures of this formula and put them higher, and DFT didn't calculate them, so one may still be lower."]}, "run_times": {"this_property": ["Our DFT code, r²SCAN single point with density of states (4 atoms, 9×9×9 k-mesh, 17×17×17 k-mesh for the density of states): 21 s on 4 vCPUs (AMD EPYC)."]}}